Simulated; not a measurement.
{"series": "the reactions of one O vacancy (at O137, a vacancy of O) in a stack of orthorhombic HfO₂(100) on amorphous SiO₂, by the reagent", "what_changes": "the reagent", "about": "These values are gathered from the members' own records, and the series may have further members that aren't given here. A pair of members is compared in the methods that have both. The methods disagree on it if two put it in opposite orders, each by more than any stated margin, and it's otherwise too close to tell if one is within that margin. Signs are counted likewise. A percentage is null where the mean size is within the margin. Agreement between methods doesn't show that they're right.", "quantities": [{"quantity": "the barrier from the start, in eV", "methods_and_checks": ["Plane-wave PAW DFT, with waves that fade out about a cutoff of 510 eV and end at 561, the one k-point (¼, ¼, ¼) and 0.01 eV of Gaussian smearing. A learned potential proposed each route, and r²SCAN and HSE06 each relaxed its ends and its elastic band, unless a member's note says otherwise. The other hybrids are single points on HSE06's path, and the other functionals on r²SCAN's. Each member has its own lowest route, so the partner atoms can differ, as well as what the series changes. A route has a start and an end. Each is this route's own local minimum, with the reactants or the products side by side, and their lowest form can lie well under it. Against 10 measured activation energies of H₂'s reaction with dangling bonds and of the H's loss, with zero-point terms, HSE06 was 0.35 eV off on average (16% of their size). That missed our marks, but beat predicting no change between like cases. The others' mean misses were: HISS 0.36 eV (17%), r²SCAN 0.39 eV (18%). At the Si and Ge of a channel, its barriers counted from H₂ in the gas were on average 0.33 eV too low (21%), and its energies to free an H atom 0.48 eV too high (18%). Some of the measured barriers count from H₂ dissolved in the oxide, which could move that first error by 0.1 eV (6%) either way. Those are all in Si, SiGe, SiC or SiO₂, and no other material's, passivant's or step's energy was checked."], "members": [{"member": "H that leaves", "note": "The step is H in the O vacancy → the vacancy + H on a nearby anion, in a cell of charge +1.", "HSE06": 3.1, "HISS": 3.26, "r²SCAN": 3.2}, {"member": "a proton that strips its H", "note": "The step is H in the O vacancy + H on a nearby anion → the vacancy + H₂, in a cell of charge +2.", "HSE06": 1.12, "HISS": 1.25, "r²SCAN": 1.03}], "agreement": {"margin": 0.05, "all methods": {"on_each_member's_sign": {"agree": 2, "disagree": 0}, "on_each_pair's_order": {"agree": 1, "disagree": 0}}, "HISS against HSE06": {"on_each_member's_sign": {"agree": 2, "disagree": 0}, "on_each_pair's_order": {"agree": 1, "disagree": 0}, "mean_difference": 0.145, "mean_absolute_difference_as_percent_of_the_mean_size": 6.9, "mean_absolute_difference_in_changes_between_members_as_percent_of_their_mean_size": 1.5}, "r²SCAN against HSE06": {"on_each_member's_sign": {"agree": 2, "disagree": 0}, "on_each_pair's_order": {"agree": 1, "disagree": 0}, "mean_difference": 0.005, "mean_absolute_difference_as_percent_of_the_mean_size": 4.5, "mean_absolute_difference_in_changes_between_members_as_percent_of_their_mean_size": 9.6}}}, {"quantity": "the reverse barrier, in eV", "methods_and_checks": ["Plane-wave PAW DFT, with waves that fade out about a cutoff of 510 eV and end at 561, the one k-point (¼, ¼, ¼) and 0.01 eV of Gaussian smearing. A learned potential proposed each route, and r²SCAN and HSE06 each relaxed its ends and its elastic band, unless a member's note says otherwise. The other hybrids are single points on HSE06's path, and the other functionals on r²SCAN's. Each member has its own lowest route, so the partner atoms can differ, as well as what the series changes. A route has a start and an end. Each is this route's own local minimum, with the reactants or the products side by side, and their lowest form can lie well under it. Against 10 measured activation energies of H₂'s reaction with dangling bonds and of the H's loss, with zero-point terms, HSE06 was 0.35 eV off on average (16% of their size). That missed our marks, but beat predicting no change between like cases. The others' mean misses were: HISS 0.36 eV (17%), r²SCAN 0.39 eV (18%). At the Si and Ge of a channel, its barriers counted from H₂ in the gas were on average 0.33 eV too low (21%), and its energies to free an H atom 0.48 eV too high (18%). Some of the measured barriers count from H₂ dissolved in the oxide, which could move that first error by 0.1 eV (6%) either way. Those are all in Si, SiGe, SiC or SiO₂, and no other material's, passivant's or step's energy was checked."], "members": [{"member": "H that leaves", "note": "The step is H in the O vacancy → the vacancy + H on a nearby anion, in a cell of charge +1.", "HSE06": 0.37, "HISS": 0.44, "r²SCAN": 0.36}, {"member": "a proton that strips its H", "note": "The step is H in the O vacancy + H on a nearby anion → the vacancy + H₂, in a cell of charge +2.", "HSE06": 0.24, "HISS": 0.28, "r²SCAN": 0.25}], "agreement": {"margin": 0.05, "all methods": {"on_each_member's_sign": {"agree": 2, "disagree": 0}, "on_each_pair's_order": {"agree": 1, "disagree": 0}}, "HISS against HSE06": {"on_each_member's_sign": {"agree": 2, "disagree": 0}, "on_each_pair's_order": {"agree": 1, "disagree": 0}, "mean_difference": 0.055, "mean_absolute_difference_as_percent_of_the_mean_size": 18.0, "mean_absolute_difference_in_changes_between_members_as_percent_of_their_mean_size": 23.1}, "r²SCAN against HSE06": {"on_each_member's_sign": {"agree": 2, "disagree": 0}, "on_each_pair's_order": {"agree": 1, "disagree": 0}, "mean_difference": 0.0, "mean_absolute_difference_as_percent_of_the_mean_size": 3.3, "mean_absolute_difference_in_changes_between_members_as_percent_of_their_mean_size": 15.4}}}, {"quantity": "the reaction energy, in eV", "methods_and_checks": ["Plane-wave PAW DFT, with waves that fade out about a cutoff of 510 eV and end at 561, the one k-point (¼, ¼, ¼) and 0.01 eV of Gaussian smearing. A learned potential proposed each route, and r²SCAN and HSE06 each relaxed its ends and its elastic band, unless a member's note says otherwise. The other hybrids are single points on HSE06's path, and the other functionals on r²SCAN's. Each member has its own lowest route, so the partner atoms can differ, as well as what the series changes. A route has a start and an end. Each is this route's own local minimum, with the reactants or the products side by side, and their lowest form can lie well under it. Against 10 measured activation energies of H₂'s reaction with dangling bonds and of the H's loss, with zero-point terms, HSE06 was 0.35 eV off on average (16% of their size). That missed our marks, but beat predicting no change between like cases. The others' mean misses were: HISS 0.36 eV (17%), r²SCAN 0.39 eV (18%). At the Si and Ge of a channel, its barriers counted from H₂ in the gas were on average 0.33 eV too low (21%), and its energies to free an H atom 0.48 eV too high (18%). Some of the measured barriers count from H₂ dissolved in the oxide, which could move that first error by 0.1 eV (6%) either way. Those are all in Si, SiGe, SiC or SiO₂, and no other material's, passivant's or step's energy was checked."], "members": [{"member": "H that leaves", "note": "The step is H in the O vacancy → the vacancy + H on a nearby anion, in a cell of charge +1.", "HSE06": 2.73, "HISS": 2.82, "r²SCAN": 2.84}, {"member": "a proton that strips its H", "note": "The step is H in the O vacancy + H on a nearby anion → the vacancy + H₂, in a cell of charge +2.", "HSE06": 0.87, "HISS": 0.97, "r²SCAN": 0.78}], "agreement": {"margin": 0.05, "all methods": {"on_each_member's_sign": {"agree": 2, "disagree": 0}, "on_each_pair's_order": {"agree": 1, "disagree": 0}}, "HISS against HSE06": {"on_each_member's_sign": {"agree": 2, "disagree": 0}, "on_each_pair's_order": {"agree": 1, "disagree": 0}, "mean_difference": 0.095, "mean_absolute_difference_as_percent_of_the_mean_size": 5.3, "mean_absolute_difference_in_changes_between_members_as_percent_of_their_mean_size": 0.5}, "r²SCAN against HSE06": {"on_each_member's_sign": {"agree": 2, "disagree": 0}, "on_each_pair's_order": {"agree": 1, "disagree": 0}, "mean_difference": 0.01, "mean_absolute_difference_as_percent_of_the_mean_size": 5.6, "mean_absolute_difference_in_changes_between_members_as_percent_of_their_mean_size": 10.8}}}]}